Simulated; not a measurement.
{"formula": "Ca2La3Mg3", "space_group": "Immm", "property": "magnetic ground state among collinear orders", "method": {"name": "r²SCAN", "program": "our DFT code", "known_error": "On metals with no moment on V to Ni or in an f shell in our tests, it told rightly whether a magnet has a net moment or is an antiferromagnet in 4 of 7, gave moments to 7 of 18 that have no magnetic order, and made weak magnets' moments several times too large. Its competing phases and elements may have used any of our builds. Put on one zero, their energies agreed within 0.13 meV per atom in nine of ten, but about one magnetic run in fifty ended in another state."}, "notes": ["The moments are spins alone, and a site's is that within a sphere whose radius is about 0.4 of its atom's shortest bond.", "A label such as La1 counts that element's sites, in the structure's order.", "The polarisation is averaged over about 0.1 eV.", "r²SCAN can give a metal moments that are too large, or that the real one lacks, and can choose the wrong order."], "caution": "Some of these results are doubtful; see the notes after them.", "values": {"magnetic_order": "ferrimagnetic", "kind_of_order_is_decided_in_this_method": false, "net_moment_μB_per_formula_unit": 0.67, "magnetisation_T": 0.029, "site_moments_μB": {"Ca": 0.12, "La1": -0.19, "La2": 0.12}, "spin_polarisation_at_fermi_level_percent": 2, "list_of_orders": [{"order": "parallel spins", "energy_meV_per_magnetic_atom": 0}, {"order": "spins opposed in none of the La1–La1 pairs at 3.97 Å, all of the La1–La2 pairs at 4.03 Å and half of the La1–La1 pairs at 5.80 Å", "energy_meV_per_magnetic_atom": 0.2}, {"order": "spins opposed in none of the La1–La1 pairs at 3.97 Å and all at 5.80 Å", "energy_meV_per_magnetic_atom": 5.1}, {"order": "spins opposed in all of the La1–La1 pairs at 3.97 Å, none of the La1–La2 pairs at 4.03 Å and none of the La1–La1 pairs at 5.80 Å", "energy_meV_per_magnetic_atom": 10.2}]}, "structure": {"cell": {"a": 3.969, "b": 5.799, "c": 23.758}, "sites": [["Ca", "4i", 0, 0, 0.2335], ["La", "2a", 0, 0, 0], ["La", "4j", 0.5, 0, 0.3819], ["Mg", "2c", 0.5, 0.5, 0], ["Mg", "4j", 0.5, 0, 0.1176]], "relaxed_in": "r²SCAN", "starting_structure": "a calculated one from the Alexandria database"}, "ground_state": {"method": "r²SCAN", "program": "our DFT code", "energy_above_hull_meV_per_atom": 48}, "repeats": [{"of": "relaxation and ground state", "report": ["VASP relaxed Ca₂La₃Mg₃ again in r²SCAN, from our DFT code's structure but with its own starting spins, with VASP's own PAW files and energies of the elements. Our DFT code's values are in brackets.", "It has space group Immm, with a = 3.956 Å (3.969 Å), b = 5.793 Å (5.799 Å), c = 23.780 Å (23.758 Å), and no atom shifted by more than 0.003 Å within the cell.", "Formation energy: −0.048 eV per atom (−0.046).", "Volume: 34.06 Å³ per atom (34.17).", "Gap: 0.00 eV (0.00).", "Net moment: 0.61 μB per formula unit (0.67).", "Largest site moment: 0.20 μB (0.19).", "Magnetism: undecided, since the lowest states are too close to rank with confidence. One has opposed spins and no net moment, and the results here are for another, which is ferrimagnetic, with a net moment of 0.61 μB per formula unit (μ₀M = 0.026 T). Spins are parallel out to 3.96 Å, and opposed in all of the La1–La2 pairs at 4.04 Å and in none of the La2–La2 pairs at 5.62 Å. The moments within atomic spheres, whose radii are about 0.4 of each atom's shortest bond and so grow with it, are Ca 0.12, La1 −0.20, La2 0.11 μB.", "This is the lowest state found from seven collinear starts. On the structure relaxed from parallel spins, rougher runs with fewer k-points give the states these energies in meV per La, by the share of La1–La1 pairs that are opposed: parallel, 0; all at 5.79 Å, +6.6; no moments, +35. With each relaxed and with the full k-points, the best other state whose large spins aren't parallel lies 4.5 meV per La higher."], "run_times": {"this_calculation": ["VASP, r²SCAN single point, 3 runs (8 atoms, light settings): from 3.6 min (120 k-points) to 12 min (120 k-points, spin-polarised) on 4 vCPUs, summing to 22 min.", "VASP, r²SCAN single point, 9 runs (spin-polarised): from 5.0 min (8 atoms, 200 k-points, light settings) to 4.6 h (32 atoms, 50 k-points, light settings) on 16 vCPUs, summing to 9.2 h.", "The learned potential PET-OMat, finite-difference Hessian to precondition DFT's relaxation, 2 runs: 8 s (16 atoms) and 10 s (8 atoms) on 4 vCPUs.", "VASP, r²SCAN relaxation (8 atoms, 80 k-points, spin-polarised, 5 steps): 19 min on 16 vCPUs (Intel Xeon).", "VASP, r²SCAN relaxation (16 atoms, 120 k-points, spin-polarised, 4 steps): 4.7 h on 32 vCPUs (AMD EPYC).", "VASP, r²SCAN single point with band energies (8 atoms, 240 k-points, bands at 108 k-points, spin-polarised): 18 min on 16 vCPUs (AMD EPYC).", "Together these used 310 vCPU-hours."]}}], "notes_on_the_results": {"notes": ["By their coarse meshes of k-points, the list's energies can be several meV off.", "The magnetic order is undecided, since the lowest states are too close to rank with confidence. One of them has opposed spins and no net moment, and the values are for another. Spins are parallel out to 3.97 Å, and opposed in all of the La1–La2 pairs at 4.03 Å and in none of the La2–La2 pairs at 5.61 Å.", "This is the lowest state found from seven collinear starts. The list's distances and energies, per La, are from rougher runs with fewer k-points, on the structure relaxed from parallel spins. With the full k-points, and relaxed only where that promised a gain, the best other state whose large spins aren't parallel lies 0.1 meV per La higher. The list leaves out the state without moments, which lies at +32."]}}